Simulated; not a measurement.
{"formula": "MgGeB2O6", "space_group": "C2/c", "property": "Bader charges", "method": {"name": "r²SCAN, with Bader's analysis of the density", "program": "our DFT code", "known_error": "In our tests on over 100 crystals, our DFT code's and VASP's mean charges of an element differed by 0.01 e in the median, and by about 0.3 e at most, in perchlorates, where our DFT code's match a calculation with all the electrons."}, "notes": ["Sites are numbered by element in the order of the structure's list, and are given only where an element's atoms differ by 0.05 e or more.", "A Bader charge is not an oxidation state: in a salt it's usually smaller, and in an alloy it also counts how the atoms share the space.", "Our own script averages the atoms' charges, and gives any maximum of the density on a bond between two like atoms of a non-metal or metalloid to those atoms.", "The remaining notes are on the crystal's structure and ground state.", "The gap in r²SCAN is typically 20 to 30% too narrow, by our tests."], "caution": "The crystal's structure or ground state is in some doubt; see the notes after the results.", "structure": {"cell": {"a": 9.247, "b": 8.187, "c": 5, "beta": 113.12}, "sites": [["Mg", "4e", 0, 0.1002, 0.25], ["Ge", "4e", 0, 0.7203, 0.25], ["B", "8f", 0.2068, 0.4199, 0.1703], ["O", "8f", 0.1107, 0.2769, 0.136], ["O", "8f", 0.1243, 0.1026, 0.6854], ["O", "8f", 0.1588, 0.4535, 0.8357]], "relaxed_in": "r²SCAN", "starting_structure": "a calculated one from the Alexandria database"}, "values": {"mean_charges_e": {"Mg": 1.76, "Ge": 2.54, "B": 2.43, "O": -1.53}, "charges_of_unlike_sites_e": {"O1": -1.49, "O2": -1.57, "O3": -1.53}, "mean_basin_volumes_Å3": {"Mg": 4.4, "Ge": 6.4, "B": 1.2, "O": 12.3}}, "ground_state": {"method": "r²SCAN", "program": "our DFT code", "energy_above_hull_meV_per_atom": 88, "magnetic_order": "none"}, "notes_on_the_results": {"notes": ["The remaining notes are on the crystal's structure and ground state.", "The crystal lies 88 meV per atom above another structure of this formula, one from Alexandria in space group R-3."]}, "run_times": {"this_property": ["Our DFT code, r²SCAN single point with Bader charges (20 atoms, 245 k-points): 13 s on 16 vCPUs (AMD EPYC)."]}}